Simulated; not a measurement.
{"formula": "Sc9Sn3C2", "space_group": "P-3m1", "property": "plasma frequency and Fermi velocity", "method": {"name": "r²SCAN", "program": "The DFT code and BoltzTraP2 26.3.1", "known_error": "In our tests on 28 metals, its plasma frequencies missed the measured ones by 13% in the median and were mostly too high, most of all in the magnets Fe and FeSn, at 1.7 and 2.6 times the measured."}, "notes": ["BoltzTraP2 interpolated the bands from 101 irreducible k-points. The sums over the Fermi surface are at 300 K, without spin–orbit coupling. The plasma frequency is Drude's, unscreened. All electrons are taken to have one mean free path λ, which isn't calculated. Correlations that make electrons heavier are left out.", "These are the figures of the magnetic order that is given, and can change much with that order."], "caution": "The crystal's structure or ground state is in some doubt; see the notes after the results.", "structure": {"cell": {"a": 6.399, "c": 7.847}, "sites": [["Sc", "3e", 0.5, 0, 0], ["Sc", "6i", 0.1683, 0.8317, 0.3311], ["Sn", "1a", 0, 0, 0], ["Sn", "2d", "1/3", "2/3", 0.6646], ["C", "2d", "1/3", "2/3", 0.1663]], "relaxed_in": "r²SCAN", "starting_structure": "a calculated one from the Alexandria database"}, "values": {"plasma_frequency_eV": 2.1, "rms_fermi_velocity_1e5_m_per_s": 2.16, "resistivity_times_mean_free_path_1e-16_ohm_m2": 26.9, "lowest_plasma_frequency_eV": 1.6, "highest_plasma_frequency_eV": 2.3, "resistivity_times_mean_free_path_along_best_axis_1e-16_ohm_m2": 22.9, "resistivity_times_mean_free_path_along_worst_axis_1e-16_ohm_m2": 40.8, "spin_polarisation_of_current_percent": -14}, "ground_state": {"method": "r²SCAN", "program": "dft", "energy_above_hull_meV_per_atom": 25, "magnetic_order": "ferromagnetic"}, "notes_on_the_results": {"notes": ["The plasma frequency is 2.30 eV in the ab plane and 1.60 along c, with a root mean square of 2.10.", "The resistivity times λ is 22.9 × 10⁻¹⁶ Ω m² in the ab plane and 40.8 along c, with a harmonic mean of 26.9.", "The mean plasma frequency is 1.38 eV for the majority spin and 1.58 eV for the minority spin, which add in squares. In these sums the two spins have 0.50 and 0.22 states per eV and atom, with root-mean-square velocities of 1.70 and 2.97 × 10⁵ m/s. With one relaxation time, the current's spin polarisation is 14%, in favour of the minority spin.", "The remaining notes are on the crystal's structure and ground state.", "DFT often gives a metal weak moments that the real one lacks, so this one's may not be real."]}, "run_times": {"this_property": ["r²SCAN single point with band energies, 3 runs (14 atoms, 486 k-points, spin-polarised): from 29 s (bands at 38 k-points) to 56 s (bands at 320 k-points) on 16 vCPUs (AMD EPYC), summing to 2.0 min.", "BoltzTraP2, band interpolation and Boltzmann transport, 2 runs (14 atoms): 3 s (16 bands, 38 irreducible k-points) and 4 s (15 bands, 101 irreducible k-points) on 4 vCPUs (AMD EPYC).", "Together these used 33 vCPU-minutes."]}}